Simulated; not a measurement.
{"formula": "Fe2O(PO4)", "space_group": "C2/c", "property": "refractive index and optical absorption", "method": {"name": "r²SCAN+U by independent particles, moved to HSE06's gap, without excitons, local fields, phonons or spin–orbit coupling", "program": "dft", "known_error": "We have no test on magnets, and in our tests on 54 other crystals with direct gaps over 1.2 eV, it missed the refractive index measured below the gap by 3% on average."}, "notes": ["In a magnet one shift for all transitions is crude, and those within an ion's own shell, which colour many such crystals, are missing.", "HSE06 can hold up moments and open a false gap in a compound that is really a metal, as many with one d electron or a mixed valence are.", "The onsets share the error of HSE06's gap. In our tests on 44 magnetic insulators of 3d metals, HSE06 missed the measured gap, mostly an edge of absorption, by 0.7 eV on average, and was usually too wide.", "Coordinates of k are in the reciprocal axes of the conventional cell.", "The remaining notes are on the crystal's structure and ground state.", "In our tests on oxides, the gap in r²SCAN with a U missed measured ones by 0.5 eV on average, and was about as often too wide as too narrow.", "r²SCAN+U can choose the wrong magnetic order, or give one to a crystal that really has none."], "caution": "Some of these results are doubtful; see the notes after them.", "values": {"refractive_index_at_long_wavelengths": 2.49, "electronic_permittivity": 6.2, "refractive_index_at_589_nm": 1.67, "refractive_index_at_589_nm_by_polarisation": {"at 7° from a": 1.42, "along b": 1.46, "nearly perpendicular to the ab plane": 2.06}, "birefringence_at_long_wavelengths": 0.787, "birefringence_at_589_nm": 0.639, "abbe_number": null, "onset_of_direct_absorption_at_1_per_μm_eV": 0.97, "onset_above_band_gap_eV": 0.15, "onset_of_direct_absorption_at_10_per_μm_eV": 0.99, "direct_absorption_at_589_nm_per_μm": 1.9, "efficiency_of_an_ideal_solar_cell_0.5_μm_thick_by_direct_absorption_percent": 22.7}, "structure": {"cell": {"a": 7.598, "b": 7.594, "c": 7.279, "beta": 121.05}, "sites": [["Fe", "4a", 0, 0, 0], ["Fe", "4c", 0.25, 0.25, 0], ["P", "4e", 0, 0.3753, 0.25], ["O", "4e", 0, 0.8872, 0.25], ["O", "8f", 0.0379, 0.2571, 0.1031], ["O", "8f", 0.1878, 0.4951, 0.3738]], "relaxed_in": "r²SCAN+U (U = 2.5 eV on Fe)", "starting_structure": "a measured one from the Crystallography Open Database"}, "ground_state": {"method": "r²SCAN+U", "program": "dft", "energy_above_hull_meV_per_atom": 2, "magnetic_order": "antiferromagnetic"}, "notes_on_the_results": {"notes": ["Every transition is moved up by 0.37 eV, which makes the least direct gap 0.97 eV, as in HSE06. The band gap in HSE06 is 0.82 eV, and without phonons nothing is absorbed between the two.", "The transition across r²SCAN+U's least direct gap, at the zone-boundary point k = (0.5, 0.5, −0.5), is weak: its Kane energy 2|p|²/m is 0.24 eV, as a mean over polarisations. No transition at that point up to 3.0 eV higher has a mean Kane energy of 1 eV. But absorption is strong just above that gap, so the transition across the least direct gap doesn't describe the edge.", "Some polarisation reaches 1 per μm at 0.97 eV, and at 2.69 eV all of them do, a spread of 1.72 eV.", "Up to 8 eV, the mean ε₂, smoothed, has 5 peaks, of which the lowest in energy and the most prominent are 12 at 1.1 eV, 1.6 at 3.3 eV, 2.3 at 4.8 eV and 2.6 at 5.9 eV.", "Light of 589 nm lies above the direct gap, so the index there is the real part of a complex one, which we haven't tested and which can change fast with the wavelength. The mean index rises by 0.2985 from 656 to 486 nm, for an Abbe number of 2.3, which doesn't count, since the crystal absorbs at or near those wavelengths.", "Sunlight (AM1.5G) offers 53.1 mA/cm² above the band gap of 0.82 eV, of which a film 500 nm thick on a mirror, with no reflection at its front, absorbs 46.1. With only the radiative loss of a perfect absorber with that gap, a film's efficiency would be 22.7%."]}, "run_times": {"this_property": ["HSE06 single point with band energies, 2 runs (16 atoms, 45 k-points, spin-polarised): 4.1 min (bands at 2 k-points) and 4.7 min (bands at 3 k-points) on 16 vCPUs.", "PBEsol+U single point, 2 runs (16 atoms, 18 k-points, spin-polarised): 18 to 19 s each on 4 vCPUs (Intel Xeon).", "PBEsol+U search for the lowest filling of the orbitals (16 atoms, 18 k-points, spin-polarised, light settings): 19 s on 4 vCPUs (Intel Xeon).", "r²SCAN+U single point with independent-particle optics, 2 runs (16 atoms, 200 k-points, spin-polarised): 70 s (1 k-point for the optics, 41 empty bands) and 29 min (63 empty bands) on 16 vCPUs.", "Together these used 11 vCPU-hours."]}}